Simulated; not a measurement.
{"formula": "C11H9Cl2NO5", "space_group": "P-1", "property": "relaxed structure and formation energy", "method": {"name": "r²SCAN+rVV10", "program": "dft", "known_error": "On molecular and organic crystals with hydrogen in our tests, none with a Hubbard U, it put 14 formation energies 0.1 eV per atom below their measured enthalpies, and made volumes 5% too small, on average. Its competing phases and elements may have used any of our builds. Put on one zero, their energies agreed within 0.13 meV per atom in nine of ten, but about one magnetic run in fifty ended in another state."}, "notes": ["The hull is built from a list of measured and predicted phases of these elements, in the same method. Most of those were relaxed by a learned potential and then loosely by DFT, which in a few left the potential's cell as it was.", "The formation energy leaves out zero-point energy, which matters with so much hydrogen, and in our tests those of compounds rich in N–H bonds lay 0.06 to 0.19 eV per atom below their measured enthalpies.", "The cohesive energy is relative to free atoms, and not to free molecules.", "An organic compound can lie far above the hull and still keep, since its bonds change only over high barriers.", "The groups are judged by their atoms' distances, and leave out bonds to metals.", "A label such as C1 counts that element's sites, in the structure's order.", "The formation energy is relative to graphite, H₂ molecules, O₂ molecules, N₂ molecules and Cl₂ molecules.", "Our list of phases has no other structure of this formula, so none was compared."], "caution": "Some of these results are doubtful; see the notes after them.", "structure": {"cell": {"a": 6.638, "b": 9.375, "c": 9.602, "alpha": 90.39, "beta": 102.82, "gamma": 102.7}, "sites": [["C", "2i", 0.1997, 0.4422, 0.1845], ["C", "2i", 0.1984, 0.0516, 0.7717], ["C", "2i", 0.219, 0.942, 0.6829], ["C", "2i", 0.2154, 0.4384, 0.0265], ["C", "2i", 0.2276, 0.5828, 0.2555], ["C", "2i", 0.2602, 0.7091, 0.1854], ["C", "2i", 0.254, 0.2253, 0.5994], ["C", "2i", 0.2614, 0.977, 0.5503], ["C", "2i", 0.2697, 0.5719, 0.9646], ["C", "2i", 0.2793, 0.1199, 0.508], ["C", "2i", 0.3013, 0.709, 0.0371], ["H", "2i", 0.1707, 0.0355, 0.8781], ["H", "2i", 0.2018, 0.2662, 0.8013], ["H", "2i", 0.2025, 0.8318, 0.7185], ["H", "2i", 0.2375, 0.1644, 0.1508], ["H", "2i", 0.2623, 0.3382, 0.5737], ["H", "2i", 0.2784, 0.8928, 0.4789], ["H", "2i", 0.2868, 0.9238, 0.1862], ["H", "2i", 0.3107, 0.1499, 0.4049], ["H", "2i", 0.4275, 0.1227, 0.1008], ["O", "2i", 0.1641, 0.3254, 0.2415], ["O", "2i", 0.1817, 0.3145, 0.9662], ["O", "2i", 0.2698, 0.8353, 0.2475], ["O", "2i", 0.3107, 0.0855, 0.1469], ["O", "2i", 0.3624, 0.8308, 0.9914], ["N", "2i", 0.2157, 0.1884, 0.7275], ["Cl", "2i", 0.2076, 0.5896, 0.4316], ["Cl", "2i", 0.3112, 0.5702, 0.7926]], "relaxed_in": "r²SCAN+rVV10", "before_relaxation": {"source": "a measured one from the Crystallography Open Database", "space_group": "P-1", "cell": {"a": 6.935, "b": 9.563, "c": 9.657, "alpha": 90.26, "beta": 100.89, "gamma": 102.54}, "sites": [["C", "2i", 0.2013, 0.4429, 0.1838], ["C", "2i", 0.2026, 0.0481, 0.7702], ["C", "2i", 0.2171, 0.9449, 0.6765], ["C", "2i", 0.2189, 0.4379, 0.0266], ["C", "2i", 0.2253, 0.5827, 0.2529], ["C", "2i", 0.256, 0.7024, 0.1836], ["C", "2i", 0.2568, 0.2245, 0.6064], ["C", "2i", 0.2573, 0.9841, 0.5468], ["C", "2i", 0.2697, 0.5681, 0.9655], ["C", "2i", 0.277, 0.1257, 0.5108], ["C", "2i", 0.294, 0.7027, 0.0336], ["H", "2i", 0.165, 0.02, 0.869], ["H", "2i", 0.22, 0.272, 0.805], ["H", "2i", 0.221, 0.844, 0.715], ["H", "2i", 0.25, 0.159, 0.135], ["H", "2i", 0.263, 0.336, 0.574], ["H", "2i", 0.274, 0.917, 0.482], ["H", "2i", 0.29, 0.9, 0.19], ["H", "2i", 0.305, 0.155, 0.416], ["H", "2i", 0.412, 0.115, 0.122], ["O", "2i", 0.1654, 0.3302, 0.2431], ["O", "2i", 0.1915, 0.315, 0.9705], ["O", "2i", 0.2657, 0.8295, 0.2429], ["O", "2i", 0.315, 0.086, 0.1464], ["O", "2i", 0.3456, 0.8211, 0.9851], ["N", "2i", 0.2194, 0.1842, 0.7326], ["Cl", "2i", 0.202, 0.5875, 0.428], ["Cl", "2i", 0.3081, 0.5666, 0.7919]]}}, "values": {"formation_energy_eV_per_atom": -0.392, "energy_above_hull_meV_per_atom": 272, "cohesive_energy_eV_per_atom": 4.95, "band_gap_eV": 1.6, "gap_is_direct": true, "least_direct_gap_eV": 1.6, "density_g_per_cm3": 1.79, "volume_Å3_per_atom": 10.13, "magnetic_order": "none", "covalent_groups_of_non_metals_per_formula_unit": {"C6HCl2O4": 1, "C5H6N": 1, "H2O": 1}, "dimensions_of_bonding": 0, "is_polar": false, "nearest_neighbours_Å": {"H–O": 0.98, "H–N": 1.05, "C–H": 1.08, "C–O": 1.23, "C–C": 1.37, "C–Cl": 1.73}, "neighbours": {"C1, C4, C6 and C11": "1 O at 1.23 to 1.30 Å and 2 C at 1.37 to 1.54 Å", "C2 and C7": "1 H at 1.08 Å, 1 N at 1.34 Å and 1 C at 1.38 Å (N–C–C 120°)", "C3, C8 and C10": "1 H at 1.08 Å and 2 C at 1.38 to 1.39 Å (C–C–C 119 to 120°)", "C5 and C9": "2 C at 1.37 to 1.44 Å (122 to 123° apart) and 1 Cl at 1.73 Å", "H1, H3, H5, H6 and H8": "1 C at 1.08 Å", "H2": "1 N at 1.05 Å, facing 1 O at 1.69 Å (N–H···O 151°)", "H4 and H9": "1 O at 0.98 Å, facing 1 O at 1.79 to 1.94 Å (O–H···O 155 to 173°)", "H7": "1 O at 1.02 Å, facing 1 O at 1.55 Å (O–H···O 158°)", "O1, O2 and O5": "1 C at 1.23 to 1.25 Å", "O3": "1 H at 1.02 Å and 1 C at 1.30 Å", "O4": "2 H at 0.98 Å (107° apart)", "N": "1 H at 1.05 Å and 2 C at 1.34 Å (C–N–C 123°)", "Cl1 and Cl2": "1 C at 1.73 Å"}, "lowest_mixture_of_other_formulas": [{"formula": "C", "share_of_atoms": 0.339}, {"formula": "NH4Cl", "space_group": "P-43m", "share_of_atoms": 0.214, "formation_energy_eV_per_atom": -0.706, "structure_is_from": "the Materials Project"}, {"formula": "(H3O)Cl·2H2O", "space_group": "Cc", "share_of_atoms": 0.196, "formation_energy_eV_per_atom": -1.036, "structure_is_from": "the Materials Project"}, {"formula": "CO2", "space_group": "Pa-3", "share_of_atoms": 0.161, "formation_energy_eV_per_atom": -1.384, "structure_is_from": "the Materials Project"}, {"formula": "(H3O)Cl", "space_group": "R3m", "share_of_atoms": 0.089, "formation_energy_eV_per_atom": -0.969, "structure_is_from": "the Materials Project"}], "energy_above_that_mixture_meV_per_atom": 272}, "measured": ["Measured at 299 K: a = 6.935 Å, b = 9.563 Å, c = 9.657 Å, α = 90.26°, β = 100.89° and γ = 102.54° (Ishida and Kashino, Acta Crystallographica C, 1999; COD 2008698). The relaxed volume is 7.5% smaller. In the measured cell, the relaxed fractional coordinates put every atom but H within 0.14 Å of its measured place, and every H within 0.26 Å. A measured place of H is often rough, above all where it was found with X-rays, which hardly see H and put it too near the atom that it is bonded to."], "notes_on_the_results": {"notes": ["DFT reaches this structure both by itself and after a learned potential has taken the relaxation's first steps. No distortion of lower symmetry was looked for, except any that an order of spins or orbitals brings, so the crystal may be unstable against one.", "Its volume ends 7% smaller than in the measured structure from which it began. The calculation leaves out thermal and zero-point expansion.", "The strongest bonds, judged by their lengths, form separate C₆HO₄Cl₂, C₅H₆N and H₂O groups, and the shortest contact between those is H–O at 1.55 Å. Between atoms other than H it is O–O at 2.52 Å.", "No moments survive from a start with parallel spins.", "The band gap is direct, at the zone-boundary point k = (0, 0.5, 0). Here k is in the reciprocal axes of the conventional cell.", "In our tests on crystals of molecules, so narrow a gap in r²SCAN+rVV10 was typically 25 to 40% narrower than HSE06's, which may itself be too narrow."]}, "run_times": {"relaxation_and_ground_state": ["The learned potential PET-MAD, first guess at the structure, which DFT may not use (56 atoms): 40 s on 4 vCPUs (AMD EPYC).", "r²SCAN+rVV10 single point, 2 runs (56 atoms, 18 k-points, spin-polarised): 12 s each on 16 vCPUs (AMD EPYC).", "r²SCAN+rVV10 relaxation, 4 runs (56 atoms): from 18 s (24 k-points, 3 steps) to 36 s (18 k-points, 15 steps) on 16 vCPUs (AMD EPYC), summing to 1.8 min.", "r²SCAN+rVV10 single point with band energies, 2 runs (56 atoms, 24 k-points): 14 s (bands at 24 k-points) and 26 s (bands at 103 k-points) on 16 vCPUs (AMD EPYC).", "Together these used 48 vCPU-minutes."]}}